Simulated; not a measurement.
{"formula": "Ni3AuGa2", "space_group": "P4/mmm", "property": "plasma frequency and Fermi velocity", "method": {"name": "r²SCAN", "program": "The DFT code and BoltzTraP2 26.3.1", "known_error": "In our tests on 28 metals, its plasma frequencies missed the measured ones by 13% in the median and were mostly too high, most of all in the magnets Fe and FeSn, at 1.7 and 2.6 times the measured."}, "notes": ["BoltzTraP2 interpolated the bands from 4332 irreducible k-points. The sums over the Fermi surface are at 300 K, without spin–orbit coupling. The plasma frequency is Drude's, unscreened. All electrons are taken to have one mean free path λ, which isn't calculated. Correlations that make electrons heavier are left out."], "values": {"plasma_frequency_eV": 5.76, "rms_fermi_velocity_1e5_m_per_s": 5.78, "resistivity_times_mean_free_path_1e-16_ohm_m2": 8.84, "lowest_plasma_frequency_eV": 5.3, "highest_plasma_frequency_eV": 5.98, "resistivity_times_mean_free_path_along_best_axis_1e-16_ohm_m2": 8.12, "resistivity_times_mean_free_path_along_worst_axis_1e-16_ohm_m2": 10.8}, "structure": {"cell": {"a": 2.891, "c": 9.025}, "sites": [["Ni", "1a", 0, 0, 0], ["Ni", "2g", 0, 0, 0.305], ["Au", "1d", 0.5, 0.5, 0.5], ["Ga", "2h", 0.5, 0.5, 0.1604]], "relaxed_in": "r²SCAN", "starting_structure": "a calculated one from the Alexandria database"}, "ground_state": {"method": "r²SCAN", "program": "dft", "energy_above_hull_meV_per_atom": 60, "magnetic_order": "none"}, "notes_on_the_results": {"notes": ["The plasma frequency is 5.98 eV in the ab plane and 5.30 along c, with a root mean square of 5.76. On their own k-mesh, these sums have 0.48 states per eV and atom at the Fermi level.", "The resistivity times λ is 8.12 × 10⁻¹⁶ Ω m² in the ab plane and 10.8 along c, with a harmonic mean of 8.84."]}, "run_times": {"this_property": ["r²SCAN single point with band energies, 6 runs (6 atoms, 588 k-points): from 12 s (bands at 110 k-points) to 24 s (bands at 320 k-points) on 4 vCPUs (AMD EPYC), summing to 1.9 min.", "r²SCAN single point with band energies, 5 runs (6 atoms, 588 k-points): from 6 s (bands at 612 k-points) to 14 s (bands at 1,598 k-points) on 16 vCPUs (AMD EPYC), summing to 59 s.", "BoltzTraP2, band interpolation and Boltzmann transport, 4 runs (6 atoms, 6 bands): from 11 s (612 irreducible k-points) to 26 s (1,598 irreducible k-points) on 4 vCPUs (AMD EPYC), summing to 62 s.", "BoltzTraP2, band interpolation and Boltzmann transport (6 atoms, 6 bands, 4,332 irreducible k-points): 88 s on 32 vCPUs (Intel Xeon).", "Together these used 74 vCPU-minutes."]}}